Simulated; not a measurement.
{"material": "amorphous Hf₇₃Zr₂₀La₇ oxide", "family": "amorphous high-κ oxides", "design": {"base": "Hf", "second": "Zr", "second_percent": 20, "third": "La", "third_percent": 7, "fourth": null, "fourth_percent": 0, "nitrogen": 0}, "nominal_atomic_percent": {"Hf": 24.62, "La": 2.36, "O": 66.27, "Zr": 6.75}, "method": "One cell of this glass, which learned potentials quenched from the melt and DFT then relaxed. One cell's values scatter about the glass's. Springs kept the hot anions from pairing. So fast a quench leaves more disorder than a real glass has, and the composition may really crystallise or unmix. VASP then calculated the cells in r²SCAN+rVV10 at one k-point, without spin. A cell counts as relaxed if no force is over 0.15 eV/Å. A learned potential proposes how the ions follow a strain or a field, and directions in which it slides are pinned. That can leave one cell's modulus a fifth too high. The moduli are Voigt's averages, an upper bound. Neighbours are counted within 1.32 times the cation's usual distance to its three nearest anions, and their means are over the cations. The mean bond length averages each kind of bond's median. The formation energy is from the elements' crystals and molecules, whose runs had their own cutoff and k-meshes, with no correction. The electrons' responses are plain r²SCAN's. The spectrum is of independent electrons on a finer mesh, with the empty bands raised by HSE06's shift. Tauc's line is fitted where α is 30,000 to 200,000 per cm, and no gap is given where it ends well below the cells' lowest transitions. The index is at 633 nm, from ε∞ in a finite field, with that spectrum's dispersion.", "check_against_measurements": {"summary": "Against measurements on dense films and bulk glasses of oxides and oxynitrides, this method's mean error, and its root-mean-square error in a change, were: density 1% low and 5% (45 cases); Young's modulus 18% low and 21% (29 cases); index 1% high and 3% (34 cases); dielectric constant κ 3% low and 37% (76 cases); Tauc gap 13% low and 23% (31 cases, and 1 with no value). Over amorphous materials of all sorts, they were 1% high and 2% for 50 bond lengths, and 1% high and 13% for 53 coordination numbers. No formation energy or thermal conductivity was compared.", "properties": {"density": {"bar": "met", "least_change_taken_as_resolved": "12%"}, "Young's modulus": {"bar": "missed, with an error in a change of 21% (23% among films), against a bar of 11% and 64% for predicting no change", "least_change_taken_as_resolved": "26%"}, "refractive index": {"bar": "missed, with an error in a change of 4.1% among films, against a bar of 3.5% and 19% for predicting no change", "least_change_taken_as_resolved": "7%"}, "dielectric constant κ": {"bar": "missed, with an error in a change of 37% (45% among films), against a bar of 15% and 90% for predicting no change", "least_change_taken_as_resolved": "57%"}, "Tauc gap": {"bar": "missed, with an error in a change of 23%, against a bar of 9% and 39% for predicting no change", "least_change_taken_as_resolved": "26%"}, "mean bond length": {"bar": "missed, with an error in a change of 2.7% among films, against a bar of 2% and 22% for predicting no change", "least_change_taken_as_resolved": "4%"}, "mean coordination number": {"bar": "missed, with an error in a change of 13% (15% among films), against a bar of 10% and 69% for predicting no change", "least_change_taken_as_resolved": "17%"}}}, "atoms_in_the_cell": {"Hf": 25, "La": 2, "O": 67, "Zr": 7}, "density_g_per_cm3": 8.001, "youngs_modulus_gpa": 116.075, "mean_coordination": 6.118, "mean_bond_length_angstrom": 2.118, "formation_energy_ev_per_atom": -3.683, "static_dielectric_constant": 20.144, "refractive_index": 2.065, "tauc_gap_ev": 5.302, "bulk_modulus_gpa": 94.164, "shear_modulus_gpa": 44.832, "electronic_dielectric_constant": 4.136, "hse06_gap_between_levels_at_gamma_ev": 5.252, "failures": [], "structure_from_the_learned_potential": {"cubic_cell_side_angstrom": 11.039, "positions_angstrom": {"Hf": [[8.082, 6.781, 0.123], [5.436, 0.056, 6.398], [7.905, 3.56, 2.33], [5.948, 1.741, 3.581], [0.479, 3.502, 2.597], [4.942, 7.26, 11.026], [5.594, 4.263, 5.746], [3.922, 2.174, 8.432], [2.471, 6.828, 8.962], [6.776, 9.534, 3.14], [9.157, 2.352, 5.037], [9.212, 9.857, 6.075], [0.27, 6.587, 0.241], [6.224, 2.083, 10.929], [3.923, 0.118, 1.542], [1.526, 3.556, 10.742], [9.204, 3.699, 10.387], [7.198, 9.839, 0.044], [2.264, 9.665, 6.741], [5.788, 4.781, 8.91], [10.353, 9.268, 9.1], [2.941, 2.196, 4.799], [3.623, 9.99, 9.667], [4.291, 7.71, 5.059], [0.536, 0.018, 0.891]], "La": [[0.303, 1.329, 8.193], [8.997, 6.125, 7.482]], "O": [[1.081, 10.095, 8.341], [2.25, 7.863, 5.854], [0.302, 3.833, 8.98], [2.337, 3.806, 1.598], [5.422, 9.248, 10.163], [4.646, 3.805, 7.481], [3.855, 4.006, 4.289], [9.356, 5.745, 9.813], [7.361, 0.541, 10.115], [5.856, 8.042, 3.931], [5.793, 1.315, 8.075], [7.787, 2.273, 6.422], [0.457, 7.564, 9.437], [6.712, 3.763, 4.123], [7.232, 3.506, 9.681], [0.279, 9.669, 5.832], [8.588, 8.677, 10.142], [6.627, 7.929, 1.0], [9.516, 10.898, 7.879], [7.956, 1.677, 3.433], [6.006, 2.794, 1.754], [4.204, 9.233, 1.923], [4.593, 0.784, 10.694], [1.556, 6.539, 1.753], [8.309, 9.577, 1.717], [6.049, 10.918, 4.422], [2.418, 0.223, 5.362], [4.947, 6.077, 5.776], [9.667, 3.666, 3.409], [6.09, 0.025, 1.726], [1.118, 2.02, 3.83], [7.923, 4.991, 0.971], [2.347, 2.651, 6.759], [6.946, 5.008, 7.181], [9.982, 0.584, 5.175], [9.663, 7.036, 1.368], [3.038, 7.148, 3.567], [4.37, 9.451, 6.076], [2.399, 5.565, 7.501], [0.589, 2.053, 0.931], [3.209, 8.577, 8.272], [8.489, 9.323, 4.259], [3.061, 8.075, 10.818], [0.432, 8.787, 0.93], [10.56, 3.059, 6.323], [9.402, 8.339, 7.41], [10.036, 7.163, 4.086], [4.519, 5.971, 1.427], [3.945, 1.433, 3.075], [0.897, 8.723, 3.532], [11.006, 5.879, 6.338], [1.256, 4.93, 3.858], [9.368, 2.266, 9.001], [2.239, 2.137, 9.542], [10.527, 10.883, 10.288], [4.778, 3.266, 9.978], [6.62, 6.425, 9.832], [4.956, 1.941, 5.494], [8.448, 2.463, 0.734], [10.495, 10.751, 2.569], [3.601, 0.128, 7.904], [7.291, 10.526, 6.819], [2.416, 10.651, 0.078], [10.815, 4.441, 0.685], [1.813, 5.501, 10.396], [4.278, 6.081, 9.458], [2.054, 10.674, 2.466]], "Zr": [[0.979, 4.276, 7.108], [7.867, 1.18, 8.137], [3.216, 5.255, 2.697], [9.943, 8.63, 2.662], [2.301, 8.488, 1.933], [0.723, 10.861, 4.168], [0.825, 6.839, 4.658]]}}, "structure_relaxed_by_dft": {"cubic_cell_side_angstrom": 11.021, "positions_angstrom": {"Hf": [[8.059, 6.808, 0.138], [5.426, 0.051, 6.381], [7.876, 3.573, 2.34], [5.934, 1.751, 3.59], [0.489, 3.5, 2.583], [4.92, 7.29, 0.012], [5.628, 4.216, 5.78], [3.911, 2.153, 8.429], [2.446, 6.823, 8.954], [6.769, 9.505, 3.126], [9.133, 2.359, 5.017], [9.193, 9.858, 6.062], [0.25, 6.56, 0.229], [6.201, 2.097, 10.925], [3.913, 0.098, 1.53], [1.534, 3.542, 10.709], [9.15, 3.714, 10.406], [7.166, 9.857, 0.051], [2.269, 9.642, 6.722], [5.74, 4.791, 8.925], [10.329, 9.269, 9.088], [2.939, 2.173, 4.774], [3.588, 9.969, 9.639], [4.286, 7.673, 5.06], [0.537, 0.025, 0.884]], "La": [[0.315, 1.336, 8.143], [9.016, 6.117, 7.472]], "O": [[1.102, 10.08, 8.345], [2.247, 7.842, 5.839], [0.361, 3.843, 8.919], [2.341, 3.817, 1.581], [5.402, 9.235, 10.13], [4.641, 3.791, 7.489], [3.903, 3.945, 4.256], [9.355, 5.761, 9.829], [7.336, 0.567, 10.088], [5.846, 8.017, 3.929], [5.781, 1.311, 8.051], [7.755, 2.32, 6.414], [0.444, 7.557, 9.42], [6.742, 3.761, 4.133], [7.189, 3.506, 9.678], [0.285, 9.689, 5.844], [8.569, 8.676, 10.132], [6.612, 7.963, 1.034], [9.5, 10.887, 7.88], [7.932, 1.661, 3.42], [5.979, 2.799, 1.772], [4.194, 9.176, 1.865], [4.578, 0.782, 10.661], [1.514, 6.509, 1.782], [8.31, 9.572, 1.708], [6.027, 10.893, 4.4], [2.44, 0.209, 5.334], [4.924, 6.016, 5.741], [9.656, 3.65, 3.392], [6.079, 11.015, 1.679], [1.125, 2.005, 3.804], [7.935, 4.982, 0.96], [2.361, 2.617, 6.749], [6.926, 5.042, 7.212], [9.947, 0.586, 5.165], [9.642, 7.031, 1.365], [3.04, 7.122, 3.559], [4.371, 9.416, 6.072], [2.412, 5.568, 7.479], [0.604, 2.059, 0.928], [3.201, 8.554, 8.248], [8.473, 9.277, 4.257], [3.016, 8.07, 10.791], [0.422, 8.776, 0.932], [10.543, 3.054, 6.29], [9.401, 8.337, 7.392], [10.035, 7.127, 4.04], [4.523, 5.967, 1.428], [3.945, 1.389, 3.076], [0.898, 8.722, 3.55], [11.004, 5.876, 6.305], [1.303, 4.874, 3.884], [9.355, 2.295, 9.003], [2.22, 2.09, 9.524], [10.504, 10.881, 10.272], [4.73, 3.27, 9.985], [6.578, 6.407, 9.885], [4.96, 1.936, 5.497], [8.394, 2.451, 0.745], [10.48, 10.744, 2.564], [3.6, 0.117, 7.88], [7.296, 10.534, 6.784], [2.4, 10.651, 0.075], [10.803, 4.418, 0.674], [1.805, 5.496, 10.39], [4.252, 6.105, 9.46], [2.059, 10.636, 2.452]], "Zr": [[1.02, 4.268, 7.054], [7.855, 1.202, 8.133], [3.245, 5.221, 2.706], [9.924, 8.622, 2.649], [2.278, 8.452, 1.934], [0.725, 10.842, 4.156], [0.842, 6.812, 4.626]]}}, "run_times": ["melt and quench on the learned potential PET-MAD-S 1.6 (with VASP's single points, to correct its pressure), 6 runs (100 to 101 atoms): 5,887 to 10,262 s each on 4 vCPUs (AMD EPYC).", "r²SCAN+rVV10 relaxation in VASP, 6 runs (100 to 101 atoms): 526 to 3,192 s each on 16 vCPUs (AMD EPYC).", "r²SCAN response to a field in VASP, 4 runs (100 to 101 atoms): 1,497 to 3,892 s each on 16 vCPUs (AMD EPYC, Intel Xeon).", "r²SCAN+rVV10 force constants in VASP, 4 runs (100 to 101 atoms): 859 to 1,327 s each on 16 vCPUs (AMD EPYC, Intel Xeon).", "r²SCAN+rVV10 elastic constants in VASP, 6 runs (100 to 101 atoms): 915 to 2,142 s each on 16 vCPUs (AMD EPYC).", "HSE06 levels in VASP, 4 runs (100 to 101 atoms): 380 to 480 s each on 16 vCPUs (AMD EPYC).", "r²SCAN optical spectrum in VASP, 4 runs (100 to 101 atoms): 796 to 1,378 s each on 16 vCPUs (AMD EPYC, Intel Xeon)."]}